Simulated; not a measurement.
{"formula": "BiFePaO5", "space_group": "C2/c", "property": "magnetic ground state among collinear orders", "method": {"name": "r²SCAN+U (U = 2.5 eV on Fe)", "program": "dft", "known_error": "On oxides and halides with a U in our tests, it told rightly whether a magnet has a net moment or is an antiferromagnet in 158 of 184, missed measured ordered moments by 0.3 μB on average, and gave an order to 10 of 11 that really have none."}, "notes": ["The moments are spins alone, and a site's is that within a sphere whose radius is about 0.4 of its atom's shortest bond.", "A label such as O2 counts that element's sites, in the structure's order.", "The values with spin–orbit coupling rest on a further run, with no atom moved and the spins started along c. All the others leave it out.", "Few compounds of Pa have been made, so a missing competing phase is likelier than usual.", "In our tests on oxides, the gap in r²SCAN with a U missed measured ones by 0.5 eV on average, and was about as often too wide as too narrow.", "With spin–orbit coupling a gap in r²SCAN+U is usually too narrow, so it needn't be nearer the real one than the gap without."], "caution": "Some of these results are doubtful; see the notes after them.", "values": {"magnetic_order": "antiferromagnetic", "kind_of_order_is_decided_in_this_method": true, "net_moment_μB_per_formula_unit": 0.0, "site_moments_μB": {"Fe": [3.26, -3.26], "O2": [0.05, -0.05], "O3": [0.05, -0.05]}, "with_spin_orbit": {"sizes_of_spin_moments_μB": {"Fe": 3.27}}, "without_it_on_the_same_k_points": {"sizes_of_spin_moments_μB": {"Fe": 3.26}}, "list_of_orders": [{"order": "spins opposed in none of the Fe–Fe pairs at 4.73 Å, none at 5.02 Å and all at 5.70 Å", "energy_meV_per_magnetic_atom": -0.9}, {"order": "spins opposed in half of the Fe–Fe pairs at 4.73 Å, half at 5.02 Å and half at 5.70 Å", "energy_meV_per_magnetic_atom": -0.7}, {"order": "the ground state's order (spins opposed in all of the Fe–Fe pairs at 4.73 Å, all at 5.02 Å and all at 5.70 Å)", "energy_meV_per_magnetic_atom": -0.6}, {"order": "spins opposed in half of the Fe–Fe pairs at 4.73 Å, half at 5.02 Å and none at 5.70 Å", "energy_meV_per_magnetic_atom": -0.5}, {"order": "parallel spins", "energy_meV_per_magnetic_atom": 0}]}, "structure": {"cell": {"a": 7.145, "b": 9.972, "c": 6.608, "beta": 93.53}, "sites": [["Bi", "4a", 0, 0, 0], ["Fe", "4e", 0, 0.2669, 0.25], ["Pa", "4e", 0, 0.6033, 0.25], ["O", "4e", 0, 0.8231, 0.25], ["O", "8f", 0.0887, 0.4003, 0.0693], ["O", "8f", 0.1869, 0.1149, 0.2708]], "relaxed_in": "r²SCAN+U (U = 2.5 eV on Fe)", "starting_structure": "a calculated one from the Alexandria database"}, "ground_state": {"method": "r²SCAN+U", "program": "dft", "energy_above_hull_meV_per_atom": 201}, "notes_on_the_results": {"notes": ["By their coarse meshes of k-points, the list's energies can be several meV off.", "The lowest orders that were compared lie within 1 meV per magnetic atom of each other, so in this method the crystal would order only below about 10 K, if at all, unless other pairs of spins couple more strongly.", "Spins are opposed in all of the Fe–Fe pairs at 4.73 Å and in all at 5.02 Å. The spins form alternating (001) layers, 3.3 Å apart.", "This is the lowest state found from 11 collinear starts. The list's distances and energies, per Fe, are from rougher runs with fewer k-points, on the structure relaxed from parallel spins. With the full k-points, and relaxed only where that promised a gain, this state lies 0.9 meV per Fe below parallel spins. Relaxing this order promised next to no gain, so its structure is the one to which the parallel start relaxed. The order that is lowest in the list has no final run to set against this one, so the pattern of the opposed spins is in doubt. The list leaves out further states, from −0.4 up.", "The electrons with a U may settle in several states, and this is the lowest that a search found in this cell."]}}